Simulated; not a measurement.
{"formula": "YSc5Zn6", "space_group": "Immm", "property": "optical response and colour of a metal", "method": {"name": "r²SCAN", "program": "dft", "known_error": "In our tests on 21 metals, its reflectance near 633 nm missed the measured one by 4 percentage points in the median, but by 19 to 28 in copper, TiN and AuAl₂, and in an earlier test by 38 in VN."}, "notes": ["The spectrum is that of independent particles, without local fields or spin–orbit coupling. The free electrons' damping isn't calculated, but taken as 0.1 eV. The transitions between bands are smeared by 0.1 eV, and their lifetimes, which would smooth peaks and dips, are left out.", "A reflectance is a flat surface's at normal incidence, and the colour is that of its mirror reflection in daylight. They and ε are means over polarisations. The film is free-standing and has that mean ε, and the sunlight is AM1.5G. The sphere is far smaller than the wavelength, and a value for a range is a mean over photon energy.", "The lowest plasmon is taken as the first energy at which ε₁ rises through zero with an ε₂ under 2, or under 5 if that zero is sharp. The strongest peak of energy loss can lie far higher. Over 8 eV ε₁ often grazes zero, so the plasmon can be many eV wide, and another zero could have counted. Its energy hasn't been tested against measurement."], "values": {"unscreened_plasma_energy_of_free_electrons_eV": 3.95, "least_unscreened_plasma_energy_over_polarisations_eV": 3.45, "polarisation_of_plasmon_and_onset": "along c", "lowest_plasmon_eV": 13.26, "interband_onset_eV": null, "reflectance_percent": {"450 nm": 46, "550 nm": 48, "633 nm": 51, "650 nm": 51}, "permittivity_at_633_nm": {"ε1": 0.74, "ε2": 17}, "interband_ε2": {"0.5 eV": 16, "0.75 eV": 5.0, "1 eV": 6.1, "1.25 eV": 19, "1.5 eV": 21, "2 eV": 17, "3 eV": 12, "5 eV": 6.5}, "colour_CIELAB": {"L*": 75, "a*": 1, "b*": 2, "C*": 3}, "sunlight_absorbed_by_an_opaque_piece_percent": 48, "daylight_through_a_10_nm_film_percent": 29, "width_of_hyperbolic_range_eV": 0.0, "absorption_of_a_small_sphere_in_water_um2_per_um3": {"400 to 700 nm": 17, "700 to 1350 nm": 6.6}, "mean_interband_ε2_from_800_to_2500_nm": 12}, "structure": {"cell": {"a": 4.763, "b": 6.752, "c": 14.296}, "sites": [["Y", "2a", 0, 0, 0], ["Sc", "2d", 0.5, 0, 0.5], ["Sc", "4i", 0, 0, 0.3309], ["Sc", "4j", 0.5, 0, 0.1643], ["Zn", "4h", 0, 0.2285, 0.5], ["Zn", "8l", 0, 0.2613, 0.171]], "relaxed_in": "r²SCAN", "starting_structure": "a calculated one from the Alexandria database"}, "ground_state": {"method": "r²SCAN", "program": "dft", "energy_above_hull_meV_per_atom": 11, "magnetic_order": "none"}, "notes_on_the_results": {"notes": ["The free electrons' plasma energy is 3.95 eV (4.2 along a, 3.4 along b and 4.2 along c). The plasmon is given for light polarised along c, where the crystal conducts best. That polarisation's ε₁ first rises through zero at 0.95 eV, but with an ε₂ of 6.2 that is too damped to count as a plasmon. The lowest zero that is sharp, or has little loss, is the plasmon at 13.26 eV.", "Up to 8 eV, the mean ε₂ of the transitions between bands has local peaks of 21 at 1.5 eV and 9.1 at 6.2 eV. For light polarised along c, the ε₂ of the transitions between bands is already over 1 at 0.3 eV, the lowest energy that is looked at, so no onset is given. A clear window, in which it stays under 1 just above the plasmon, is looked for only where the plasmon lies under 5 eV.", "Between 0.5 and 5 eV, a small sphere of it in water absorbs with its most prominent peak at 0.92 eV, where its cross-section for each volume is 15 μm² per μm³ and ε is −3.0 + 5.8i for the polarisation that absorbs most. By 5 eV that cross-section has risen further, to 67. The sphere's plasmon needs ε₁ near −3.5 and a small ε₂.", "From 5.22 eV to 5.92 eV, ε₁ is negative for one polarisation and positive for another, and that is the widest of several such stretches. But to count as hyperbolic it has to be larger in size than ε₂ in both, and no such range is 0.05 eV wide. Within that stretch it comes nearest at 5.27 eV, where ε is −0.06 + 6.6i along a, 0.47 + 5.7i along b and −0.53 + 6.7i along c."]}, "run_times": {"this_property": ["r²SCAN single point with independent-particle optics (12 atoms, 243 k-points, 168 bands, k·p interpolation between the k-points): 2.6 min on 4 vCPUs (AMD EPYC)."]}}